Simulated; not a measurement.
{"formula": "BaZr4(PO4)6", "space_group": "R-3", "property": "large polarons", "method": {"name": "r²SCAN, by Fröhlich's model and Feynman's solution of it, from the band masses, the Born charges and the vibrations at Γ", "program": "dft", "known_error": "In our tests on six simple semiconductors and halides, the electrons' coupling lay within 20% of the value that follows from measurements in five (listed by Devreese, arXiv:cond-mat/0004497) and was half of it in CuCl (whose measured phonon we took from memory), and holes, edges of d or f bands and compounds of Pb, Bi or Po weren't tested."}, "notes": ["Masses are in electron masses, at the polar phonons' energy from each band edge, and α is the Fröhlich coupling. The model leaves out short-range forces, which can trap a carrier whatever its α.", "Here k is in the reciprocal vectors of the cell that is given.", "The remaining notes are on the crystal's structure and ground state.", "The gap in r²SCAN is typically 20 to 30% too narrow, by our tests."], "values": {"electron_frohlich_coupling": 10.9, "electron_polaron_binding_meV": null, "electron_polaron_mass_m_e": null, "hole_frohlich_coupling": 16.5, "hole_polaron_binding_meV": null, "hole_polaron_mass_m_e": null, "mean_longitudinal_polar_phonon_meV": 59}, "structure": {"cell": {"a": 8.673, "c": 24.121}, "sites": [["Ba", "3a", 0, 0, 0], ["Zr", "6c", 0, 0, 0.1509], ["Zr", "6c", 0, 0, 0.3522], ["P", "18f", 0.0049, 0.2885, 0.7483], ["O", "18f", -0.0201, 0.1818, 0.8013], ["O", "18f", -0.0047, 0.8129, 0.9073], ["O", "18f", 0.0733, 0.223, 0.7002], ["O", "18f", 0.0573, 0.2194, 0.3989]], "relaxed_in": "r²SCAN", "starting_structure": "a measured one from the Crystallography Open Database"}, "ground_state": {"method": "r²SCAN", "program": "dft", "energy_above_hull_meV_per_atom": 0, "magnetic_order": "none"}, "notes_on_the_results": {"notes": ["ε∞ is 2.90 and ε₀ is 11.1, and 1/ε∞ − 1/ε₀, as a mean over directions, is 0.255. The longitudinal polar modes that screen most lie between 19 and 150 meV. One mean stands for them only roughly.", "Electrons, at a point near k = (0, 0, 0.75): the conductivity mass is 8.8, and α uses ⟨√m⟩² = 6.2. Summed over the polar modes, α is 10.90, and with a mean phonon of 58 meV the length √(ħ/2mω) is 3.3 Å. The polaron is bound by 902 meV, and its mass is 1600. The polaron's binding and mass count as no value, since so strongly coupled a carrier may well trap itself and hop, which a large polaron's model doesn't describe. Many carriers would lie further from the edge than the band was followed, so the conductivity mass and the polaron's mass are rough.", "Holes, at the zone-boundary point k = (0, 0.5, 1): the conductivity mass is 21, and α uses ⟨√m⟩² = 14. Summed over the polar modes, α is 16.50, and with a mean phonon of 59 meV the length √(ħ/2mω) is 2.1 Å. The polaron is bound by 1870 meV, and its mass is 31000. With the band's anisotropy, the coupling adds to the polaron's mass, to first order, as α = 19.00 would in a round band. By direction and band, the masses run from about 7.1 to 48 or more, so one mass stands for them only roughly. The polaron's binding and mass count as no value, since so strongly coupled a carrier may well trap itself and hop, which a large polaron's model doesn't describe. The conductivity mass and the polaron's mass are unsure, since they depend on how the band is interpolated and averaged between the calculated directions.", "Each band within 0.12 eV of an edge is calculated out to 0.4 Å⁻¹ from it, and interpolated smoothly between the calculated directions. The conductivity mass is from the carriers' mean squared speed in those bands, by Boltzmann's weights. Their kT is set to two fifths of the phonons' energy, so that a parabolic band's current would be carried at that energy.", "For the coupling and the range of masses, a band is taken as a parabola in each direction, which understates α and the polaron's mass where it flattens further out. Where it doesn't reach the phonons' energy, the parabola is fitted where it comes nearest to that, and is rough. In the coupling, a split-off band counts by its Boltzmann factor at 300 K, or is left out if it's over 0.04 eV away and flat in some direction. A polaron's mass is the conductivity mass times the factor that Feynman's whole solution gives for the ellipsoid that best fits its band."]}, "run_times": {"this_property": ["r²SCAN DFPT Γ-point phonons, permittivity and Born charges with their ground state (35 atoms, 25 k-points, further k-points of its own for the field's response): 83 s on 16 vCPUs (AMD EPYC).", "r²SCAN single point with band energies, 2 runs (35 atoms, 25 k-points): 41 s (bands at 133 k-points) and 62 s (bands at 189 k-points) on 16 vCPUs (AMD EPYC).", "Together these used 50 vCPU-minutes."]}}